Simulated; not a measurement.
{"formula": "KAgScTe3", "space_group": "P2_1/m", "property": "relaxed structure and formation energy", "method": {"name": "r²SCAN+rVV10", "program": "dft"}, "notes": ["A learned potential took the relaxation's first steps, and DFT finished it. No distortion of lower symmetry was looked for, except any that an order of spins or orbitals brings, so the crystal may be unstable against one.", "The values with spin–orbit coupling rest on a further run, with no atom moved. All the others leave it out.", "The hull is built from a list of measured and predicted phases of these elements, in the same method. Most of those were relaxed by a learned potential and then loosely by DFT, which in a few left the potential's cell as it was.", "In our tests the cohesive energies of 22 transition metals missed by 0.4 eV per atom on average, and a compound carries its elements' errors in proportion.", "The states at the Fermi level are averaged over about 0.1 eV.", "A label such as Te1 counts that element's sites, in the structure's order.", "The formation energy is relative to bcc K, fcc Ag, hcp Sc (ferromagnetic in r²SCAN+rVV10, unlike the real metal; the moments lower that metal by about 40 meV per Sc atom) and trigonal Te.", "Our list of phases has no other structure of this formula, so none was compared."], "values": {"formation_energy_eV_per_atom": -0.973, "energy_above_hull_meV_per_atom": 38, "cohesive_energy_eV_per_atom": 3.61, "band_gap_eV": 0.0, "states_at_fermi_level_per_eV_per_atom": 0.3, "unenhanced_sommerfeld_coefficient_mJ_per_K2_per_mol_of_atoms": 0.7, "density_g_per_cm3": 5.16, "volume_Å3_per_atom": 30.85, "magnetic_order": "none", "formation_energy_with_spin_orbit_eV_per_atom": -0.973, "band_gap_with_spin_orbit_eV": 0.0, "states_at_fermi_level_with_spin_orbit_per_eV_per_atom": 0.3, "dimensions_of_bonding": 3, "is_polar": false, "nearest_neighbours_Å": {"Ag–Te": 2.76, "Sc–Te": 2.9, "K–Te": 3.48}, "neighbours": {"K": "7 Te at 3.48 to 3.68 Å", "Ag": "4 Te (1 at 2.76, 2 at 2.82 and 1 at 2.87 Å), 2 Ag at 2.89 Å and 2 Sc at 3.48 Å [AgTe₄ tetrahedron, angles 94 to 119°]", "Sc": "6 Te (2 at 2.90, 3 at 2.93 and 1 at 2.94 Å) and 2 Ag at 3.48 Å [ScTe₆ octahedron, angles 83 to 102°]", "Te1": "1 Ag at 2.76 Å, 2 Sc at 2.90 Å and 3 K (2 at 3.52 and 1 at 3.68 Å)", "Te2": "3 Sc (2 at 2.93 and 1 at 2.94 Å) and 2 K at 3.48 Å", "Te3": "3 Ag (2 at 2.82 and 1 at 2.87 Å), 1 Sc at 2.93 Å and 2 K at 3.59 Å"}, "lowest_mixture_of_other_formulas": [{"formula": "KScTe2", "space_group": "R-3m", "share_of_atoms": 0.667, "formation_energy_eV_per_atom": -1.485, "structure_is_by_analogy": true}, {"formula": "Ag2Te", "space_group": "P2_1/c", "share_of_atoms": 0.25, "formation_energy_eV_per_atom": -0.081, "structure_is_from": "the Materials Project"}, {"formula": "Te", "share_of_atoms": 0.083}], "energy_above_that_mixture_meV_per_atom": 38}, "structure": {"cell": {"a": 9.273, "b": 4.131, "c": 10.355, "beta": 111.02}, "sites": [["K", "2e", 0.2094, 0.25, 0.2548], ["Ag", "2e", 0.0733, 0.25, 0.5993], ["Sc", "2e", 0.6749, 0.25, 0.1504], ["Te", "2e", 0.1182, 0.25, 0.8779], ["Te", "2e", 0.5481, 0.25, 0.8463], ["Te", "2e", 0.7457, 0.25, 0.4497]], "relaxed_in": "r²SCAN+rVV10", "before_relaxation": {"source": "a calculated one from the Alexandria database", "space_group": "P2_1/m", "cell": {"a": 9.451, "b": 4.162, "c": 10.6, "beta": 112.17}, "sites": [["K", "2e", 0.2101, 0.25, 0.2544], ["Ag", "2e", 0.0738, 0.25, 0.6025], ["Sc", "2e", 0.6744, 0.25, 0.1511], ["Te", "2e", 0.1236, 0.25, 0.8787], ["Te", "2e", 0.5476, 0.25, 0.8493], ["Te", "2e", 0.7479, 0.25, 0.4468]]}}, "notes_on_the_results": {"notes": ["Through its 4 Te, Ag shares edges with 2 Ag and 2 Sc, and corners with 2 Ag (Ag–Te–Ag 94°) and 1 Sc. Through its 6 Te, Sc shares edges with 2 Ag and 4 Sc, and a corner with 1 Ag. That count leaves out K.", "No lower state came from starting with parallel spins.", "Its electrons could fill whole bands, but these overlap the next by at least 1.34 eV."], "on_the_method": {"known_error": "On compounds with a large volume per atom in our tests, it missed measured formation enthalpies by 0.06 eV per atom and volumes by 1.7% on average. Its competing phases and elements may have used any of our builds. Put on one zero, their energies agreed within 0.13 meV per atom in nine of ten, but about one magnetic run in fifty ended in another state."}}, "run_times": {"relaxation_and_ground_state": ["The learned potential PET-MAD, first guess at the structure, which DFT may not use (12 atoms): 9 s on 4 vCPUs (AMD EPYC).", "r²SCAN+rVV10 single point (12 atoms, 24 k-points, spin-polarised): 41 s on 4 vCPUs (Intel Xeon).", "r²SCAN+rVV10 single point, 4 runs (12 atoms): from 10 s (100 k-points, light settings) to 23 s (240 k-points) on 16 vCPUs (Intel Xeon), summing to 65 s.", "r²SCAN+rVV10 relaxation (12 atoms, 120 k-points, 7 steps): 39 s on 16 vCPUs (Intel Xeon).", "r²SCAN+rVV10 single point with band energies (12 atoms, 120 k-points, bands at 198 k-points): 45 s on 16 vCPUs (Intel Xeon).", "r²SCAN+rVV10 single point with density of states (12 atoms, 70 k-points, 560-point k-mesh for the density of states): 22 s on 16 vCPUs (Intel Xeon).", "r²SCAN+rVV10+SOC single point with density of states (12 atoms, 70 k-points, 560-point k-mesh for the density of states): 81 s on 16 vCPUs (Intel Xeon).", "Together these used 71 vCPU-minutes."]}}